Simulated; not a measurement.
{"formula": "Sc3Ir", "space_group": "Cmcm", "property": "optical response and colour of a metal", "method": {"name": "r²SCAN", "program": "dft", "known_error": "In our tests on 21 metals, its reflectance near 633 nm missed the measured one by 4 percentage points in the median, but by 19 to 28 in copper, TiN and AuAl₂, and in an earlier test by 38 in VN."}, "notes": ["The spectrum is that of independent particles, without local fields or spin–orbit coupling. The free electrons' damping isn't calculated, but taken as 0.1 eV. The transitions between bands are smeared by 0.1 eV, and their lifetimes, which would smooth peaks and dips, are left out.", "A reflectance is a flat surface's at normal incidence, and the colour is that of its mirror reflection in daylight. They and ε are means over polarisations. The film is free-standing and has that mean ε, and the sunlight is AM1.5G. The sphere is far smaller than the wavelength, and a value for a range is a mean over photon energy. The dip is the lowest clear local minimum from 390 to 750 nm, and its place is only rough.", "The lowest plasmon is taken as the first energy at which ε₁ rises through zero with an ε₂ under 2, or under 5 if that zero is sharp. The strongest peak of energy loss can lie far higher. Over 8 eV ε₁ often grazes zero, so the plasmon can be many eV wide, and another zero could have counted. Its energy hasn't been tested against measurement."], "caution": "The crystal's structure or ground state is in some doubt; see the notes after the results.", "values": {"unscreened_plasma_energy_of_free_electrons_eV": 2.5, "least_unscreened_plasma_energy_over_polarisations_eV": 1.62, "polarisation_of_plasmon_and_onset": "along a", "lowest_plasmon_eV": 13.19, "interband_onset_eV": null, "reflectance_percent": {"450 nm": 42, "550 nm": 52, "633 nm": 53, "650 nm": 53}, "permittivity_at_633_nm": {"ε1": -0.41, "ε2": 18}, "dip_in_reflectance": {"wavelength_nm": 400, "reflectance_percent": 38}, "interband_ε2": {"0.5 eV": 60, "0.75 eV": 43, "1 eV": 38, "1.25 eV": 28, "1.5 eV": 23, "2 eV": 18, "3 eV": 9.8, "5 eV": 7.1}, "plasmonic_quality_−ε1/ε2_at_633_nm": 0.02, "colour_CIELAB": {"L*": 77, "a*": -2, "b*": 9, "C*": 9}, "sunlight_absorbed_by_an_opaque_piece_percent": 45, "daylight_through_a_10_nm_film_percent": 28, "width_of_hyperbolic_range_eV": 0.0, "absorption_of_a_small_sphere_in_water_um2_per_um3": {"400 to 700 nm": 19, "700 to 1350 nm": 5.7}, "mean_interband_ε2_from_800_to_2500_nm": 37}, "structure": {"cell": {"a": 3.638, "b": 11.078, "c": 8.464}, "sites": [["Sc", "4c", 0, 0.0659, 0.25], ["Sc", "8f", 0, 0.3598, 0.0645], ["Ir", "4c", 0, 0.7431, 0.25]], "relaxed_in": "r²SCAN", "starting_structure": "a calculated one from the Alexandria database"}, "ground_state": {"method": "r²SCAN", "program": "dft", "energy_above_hull_meV_per_atom": 73, "magnetic_order": "none"}, "notes_on_the_results": {"notes": ["The free electrons' plasma energy is 2.50 eV (3.2 along a, 1.6 along b and 2.5 along c). The plasmon is given for light polarised along a, where the crystal conducts best. That polarisation's ε₁ first rises through zero at 0.75 eV, but with an ε₂ of 38 that is too damped to count as a plasmon. The lowest zero that is sharp, or has little loss, is the plasmon at 13.19 eV.", "Up to 8 eV, the mean ε₂ of the transitions between bands has a local peak of 13 at 3.8 eV. For light polarised along a, the ε₂ of the transitions between bands is already over 1 at 0.3 eV, the lowest energy that is looked at, so no onset is given. A clear window, in which it stays under 1 just above the plasmon, is looked for only where the plasmon lies under 5 eV.", "At 633 nm, by axis, ε is −1.1 + 20i along a, −1.9 + 16i along b and 1.8 + 19i along c. Depending on the polarisation, it reflects 55% along a, 52% along b and 51% along c, a contrast of 3 points by the unrounded values.", "Between 0.5 and 5 eV, a small sphere of it in water absorbs with its most prominent peak at 2.80 eV, where its cross-section for each volume is 26 μm² per μm³ and ε is −1.8 + 10i for the polarisation that absorbs most. By 5 eV that cross-section has risen further, to 76. The sphere's plasmon needs ε₁ near −3.5 and a small ε₂.", "From 0.3 eV, the lowest energy that is looked at, to 1.20 eV, ε₁ is negative for one polarisation and positive for another, and that is the widest of several such stretches. But to count as hyperbolic it has to be larger in size than ε₂ in both, and no such range is 0.05 eV wide. Within that stretch it comes nearest at 0.40 eV, where ε is −49 + 85i along a, 32 + 70i along b and −18 + 88i along c.", "The remaining notes are on the crystal's structure and ground state.", "Another structure of this formula, one built by analogy with a form of Lu₃Ir, in space group Pnma, lies 37 meV per atom below the crystal."]}, "run_times": {"this_property": ["r²SCAN single point with independent-particle optics (8 atoms, 400 k-points, 141 bands, k·p interpolation between the k-points): 80 s on 4 vCPUs (AMD EPYC)."]}}